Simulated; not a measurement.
{"material": "amorphous SiO₂/largely crystalline HfO₂ with an oxide layer of 75% Tl and 25% La", "family": "dipole layers between amorphous silica and largely crystalline hafnia", "design": {"dopant": "Tl", "codopant": "La", "share": 25}, "added_cations_1e14_per_cm2": {"La": 1.81, "Tl": 5.44}, "method": "Learned potentials made this structure. NEP89 quenched the two films, and PET-MAD relaxed them, and then, with every mass set to 25 u, melted the middle of the stack at 5000 K, held it at 3200 K for 4.5 ps, cooled it to 1400 K in 9 ps and then to 100 K, and relaxed it. r²SCAN at 500 eV (PAW, Γ point, dipole correction) then relaxed it for up to 12 steps, towards 0.12 eV/Å. Atoms tagged 0 stayed where the potentials put them, and those tagged 2 moved as one body. The undoped stacks' and crystalline oxides' values were calculated beforehand in the DFT code, with the same PAW files. A threshold shift is the vacuum step of a blank, which is the same stack with a layer of HfO₂, less this stack's.", "check_against_measurements": "This method missed its check: for six elements, differences between mean shifts were 0.32 V off, where 0.25 was allowed and predicting no change gives 0.44. That supports a large change's direction, and not its size. The other quantities are unchecked. No measured shift was compared for Tl.", "limits": "There is no silicon channel, gate metal or fixed charge, and the layer was put at the interface by hand. The potentials have no explicit long-range electrostatics. PET-MAD's energies favour large dipoles more than r²SCAN's do, so it probably exaggerates differences between layers. The slab's free faces can set its gap. The melt's height is fixed by an assumed volume for each oxide, which the added thickness mostly repeats.", "note": "This is one small glass. Its step scatters from glass to glass by 0.6 to 1.2 V, depending on the layer, so only the mean of many is a prediction. A state's shares are as the DFT code divides it among the atoms, and another division would give other shares.", "zero_of_the_shifts": "The blank only adds HfO₂ to HfO₂, which should shift nothing, yet its vacuum step lies 0.26 ± 0.05 V from that of the stack with no layer, for an unknown cause. So the zero of these shifts is unsure by about that much, and those from the blank were mostly more negative than the measured ones.", "threshold_shift_of_all_cells_V": {"mean": -1.09, "standard_error": 0.087, "cells": 125, "mean_from_the_stack_with_no_layer": -0.82}, "r2SCAN": {"vacuum_step_hafnia_less_silica_eV": -1.579, "slab_gap_eV": 2.966, "highest_filled_state_shares": {"O": 0.66, "Si": 0.04, "Hf": 0.0, "Tl": 0.3, "La": 0.0}, "lowest_empty_state_shares": {"O": 0.31, "Si": 0.01, "Hf": 0.03, "Tl": 0.55, "La": 0.1}, "threshold_shift_V": -0.013, "largest_force_left_eV_per_angstrom": 0.068, "dopants": {"La": {"effective_coordination_number": 4.51, "oxygen_bond_angstrom": 2.381, "share_of_its_oxygens_on_Si": 0.2, "share_of_its_oxygens_on_Hf": 0.8}, "Tl": {"effective_coordination_number": 3.15, "oxygen_bond_angstrom": 2.62, "share_of_its_oxygens_on_Si": 0.44, "share_of_its_oxygens_on_Hf": 0.56}}, "Si_O_Si_bridges": 46, "oxygens_on_one_Si": 4, "O_O_bonds": 0}, "structure_from_the_learned_potentials": {"cell_angstrom": [10.5, 10.5, 29.0], "elements": "O O O Si O Si O Si O O O Si Si O Si O Si O O Si O O O Si Si O O O Si Si O Si O Si O Si O Si O Si O O Si O Si O O O O Si O O O O O O O O O O Si O Si O Si O O O O O Si O O O O O Hf O Hf Hf Hf Hf O O O O Hf O O Hf O O Hf O O Hf O O Hf O O O Hf O O O O Hf O Hf Hf O O O Hf O Hf O Hf O Hf O O Hf O O O O O O O O O O Hf Hf O Hf O Hf O O Hf O Tl Tl La O O Tl O Tl O La Tl O Tl O", "tags": "00010110010111000001011011011100011010101001101101001010110000110101000111112111221121212222221222112111212122122211121211122221211211212212211211111111111111", "positions_angstrom": [[5.747, 2.725, 7.579], [1.735, 3.892, 5.61], [0.318, 4.396, 7.757], [6.133, 3.162, 9.138], [6.294, 5.914, 7.439], [3.288, 3.244, 10.535], [2.085, 3.888, 9.631], [0.259, 4.372, 6.129], [9.318, 0.576, 5.349], [8.551, 6.039, 12.035], [5.131, 6.697, 5.343], [0.784, 8.808, 11.805], [0.986, 4.945, 9.139], [0.642, 2.181, 12.285], [8.843, 1.992, 6.009], [10.344, 5.91, 5.726], [7.461, 5.685, 8.541], [9.013, 8.357, 5.988], [1.593, 8.544, 7.713], [6.602, 9.142, 10.977], [6.5, 4.325, 5.388], [5.774, 9.1, 9.609], [10.355, 10.122, 12.156], [5.953, 2.95, 5.99], [1.786, 7.967, 9.194], [6.246, 7.776, 11.936], [3.918, 0.04, 8.575], [10.364, 5.268, 10.308], [10.181, 5.838, 11.818], [4.336, 9.0, 8.88], [9.634, 3.344, 5.519], [9.035, 6.769, 6.19], [1.346, 0.962, 8.381], [1.423, 3.494, 12.981], [3.352, 1.68, 10.68], [6.416, 5.857, 5.81], [0.713, 8.64, 10.181], [2.049, 9.017, 6.23], [6.694, 2.07, 10.219], [10.226, 0.905, 8.412], [7.039, 6.352, 9.922], [4.352, 7.884, 7.682], [3.193, 3.701, 6.338], [1.708, 6.377, 8.989], [7.595, 7.056, 11.24], [0.735, 9.336, 5.373], [3.223, 8.356, 9.862], [2.8, 3.825, 12.077], [9.304, 1.963, 7.578], [6.973, 1.594, 11.767], [8.743, 6.346, 7.763], [9.842, 10.011, 7.685], [0.343, 4.77, 12.836], [4.4, 3.028, 5.425], [8.142, 8.554, 10.783], [3.531, 5.275, 6.819], [4.775, 3.795, 9.894], [1.773, 3.358, 14.546], [7.236, 1.981, 5.674], [2.794, 10.474, 6.338], [9.833, 9.723, 6.085], [7.792, 6.409, 5.235], [10.051, 1.14, 11.608], [8.573, 1.578, 12.12], [3.943, 6.858, 6.446], [9.924, 1.108, 9.992], [7.516, 4.09, 8.858], [0.211, 7.314, 12.264], [2.828, 7.73, 5.632], [3.059, 2.506, 7.46], [2.815, 0.906, 7.69], [6.467, 0.005, 11.778], [1.515, 0.57, 17.819], [4.104, 2.565, 17.929], [2.23, 7.748, 20.074], [5.864, 9.761, 16.178], [0.461, 5.635, 23.334], [3.7, 5.1, 18.441], [5.527, 4.024, 18.443], [0.612, 1.528, 19.523], [2.212, 8.3, 22.23], [7.46, 5.636, 23.334], [9.257, 5.64, 19.953], [2.181, 9.017, 12.527], [7.462, 6.888, 21.751], [7.123, 10.193, 18.635], [9.21, 8.299, 22.233], [5.7, 2.49, 20.052], [7.459, 4.164, 21.947], [5.708, 3.048, 22.237], [0.46, 9.414, 21.947], [9.209, 4.488, 23.762], [7.462, 0.384, 23.34], [7.458, 1.637, 21.759], [7.453, 4.876, 18.522], [0.46, 0.383, 23.341], [5.715, 9.736, 23.762], [2.21, 4.486, 23.764], [9.454, 4.276, 18.428], [2.211, 2.812, 20.022], [7.463, 9.417, 21.943], [5.743, 8.095, 20.061], [7.379, 6.611, 19.643], [9.212, 2.813, 20.052], [5.705, 1.68, 23.713], [7.464, 6.685, 14.836], [2.209, 6.928, 23.702], [9.055, 9.296, 18.172], [5.71, 6.931, 23.704], [3.959, 5.636, 23.333], [7.226, 5.861, 16.551], [3.957, 4.162, 21.944], [9.208, 9.735, 23.765], [9.212, 1.678, 23.713], [0.289, 6.946, 19.621], [8.93, 10.383, 16.493], [5.563, 8.952, 17.945], [2.208, 1.676, 23.715], [7.658, 1.428, 19.644], [5.708, 4.49, 23.759], [3.809, 1.542, 19.666], [5.658, 5.413, 20.083], [8.998, 4.823, 16.516], [2.208, 3.045, 22.239], [0.46, 6.887, 21.749], [3.961, 6.888, 21.749], [2.213, 9.734, 23.76], [3.666, 8.062, 17.952], [9.213, 6.929, 23.706], [7.338, 2.387, 17.956], [9.446, 0.339, 19.484], [0.46, 1.636, 21.757], [0.691, 5.466, 18.29], [5.868, 6.868, 17.911], [9.208, 3.048, 22.238], [4.163, 6.709, 19.532], [3.957, 1.637, 21.757], [5.713, 8.3, 22.23], [8.215, 7.497, 17.764], [3.962, 0.383, 23.34], [3.965, 9.416, 21.946], [5.848, 4.394, 16.45], [2.316, 9.417, 18.658], [0.46, 4.163, 21.947], [3.73, 7.828, 13.751], [10.341, 6.345, 15.294], [7.064, 1.123, 16.114], [4.276, 10.351, 18.725], [0.476, 8.493, 18.217], [0.695, 0.686, 15.466], [0.286, 2.815, 17.937], [7.74, 8.849, 14.289], [6.228, 2.302, 12.986], [2.233, 3.806, 17.181], [5.487, 4.525, 13.387], [9.112, 8.146, 20.098], [3.584, 0.793, 12.789], [2.153, 0.19, 20.197]]}, "structure_after_r2SCAN": {"cell_angstrom": [10.5, 10.5, 29.0], "elements": "O O O Si O Si O Si O O O Si Si O Si O Si O O Si O O O Si Si O O O Si Si O Si O Si O Si O Si O Si O O Si O Si O O O O Si O O O O O O O O O O Si O Si O Si O O O O O Si O O O O O Hf O Hf Hf Hf Hf O O O O Hf O O Hf O O Hf O O Hf O O Hf O O O Hf O O O O Hf O Hf Hf O O O Hf O Hf O Hf O Hf O O Hf O O O O O O O O O O Hf Hf O Hf O Hf O O Hf O Tl Tl La O O Tl O Tl O La Tl O Tl O", "tags": "00010110010111000001011011011100011010101001101101001010110000110101000111112111221121212222221222112111212122122211121211122221211211212212211211111111111111", "positions_angstrom": [[5.747, 2.725, 7.579], [1.735, 3.892, 5.61], [0.318, 4.396, 7.757], [6.125, 3.185, 9.137], [6.294, 5.914, 7.439], [3.276, 3.272, 10.447], [2.065, 3.887, 9.548], [0.259, 4.372, 6.129], [9.318, 0.576, 5.349], [8.543, 6.101, 12.009], [5.131, 6.697, 5.343], [0.829, 8.829, 11.794], [0.983, 4.978, 9.113], [0.649, 2.198, 12.113], [8.843, 1.992, 6.009], [10.344, 5.91, 5.726], [7.461, 5.685, 8.541], [9.013, 8.357, 5.988], [1.593, 8.544, 7.713], [6.62, 9.165, 10.882], [6.5, 4.325, 5.388], [5.823, 9.162, 9.503], [10.354, 10.124, 12.118], [5.953, 2.95, 5.99], [1.821, 7.98, 9.194], [6.19, 7.831, 11.815], [3.918, 0.04, 8.575], [10.338, 5.324, 10.246], [10.16, 5.89, 11.757], [4.353, 9.01, 8.856], [9.634, 3.344, 5.519], [9.035, 6.769, 6.19], [1.346, 0.962, 8.381], [1.378, 3.525, 12.794], [3.358, 1.713, 10.617], [6.416, 5.857, 5.81], [0.756, 8.672, 10.169], [2.049, 9.017, 6.23], [6.656, 2.144, 10.291], [10.226, 0.905, 8.412], [7.005, 6.33, 9.914], [4.352, 7.884, 7.682], [3.193, 3.701, 6.338], [1.747, 6.39, 8.991], [7.552, 7.075, 11.205], [0.735, 9.336, 5.373], [3.263, 8.361, 9.859], [2.749, 3.892, 11.942], [9.304, 1.963, 7.578], [6.988, 1.583, 11.79], [8.743, 6.346, 7.763], [9.842, 10.011, 7.685], [0.29, 4.771, 12.733], [4.4, 3.028, 5.425], [8.144, 8.545, 10.705], [3.531, 5.275, 6.819], [4.756, 3.836, 9.83], [1.741, 3.344, 14.341], [7.236, 1.981, 5.674], [2.794, 10.474, 6.338], [9.833, 9.723, 6.085], [7.792, 6.409, 5.235], [10.04, 1.124, 11.56], [8.589, 1.586, 12.116], [3.943, 6.858, 6.446], [9.863, 1.079, 9.963], [7.516, 4.09, 8.858], [0.243, 7.333, 12.223], [2.828, 7.73, 5.632], [3.059, 2.506, 7.46], [2.815, 0.906, 7.69], [6.508, -0.0, 11.736], [1.231, 0.422, 17.223], [3.93, 2.334, 17.317], [1.95, 7.597, 19.434], [5.582, 9.581, 15.541], [0.182, 5.469, 22.703], [3.468, 4.906, 17.854], [5.291, 3.847, 17.868], [0.318, 1.361, 18.914], [1.932, 8.133, 21.598], [7.18, 5.47, 22.703], [8.979, 5.495, 19.311], [2.208, 9.063, 12.532], [7.182, 6.722, 21.12], [6.798, 10.025, 18.138], [8.931, 8.133, 21.601], [5.43, 2.326, 19.447], [7.179, 3.998, 21.316], [5.428, 2.882, 21.605], [0.18, 9.248, 21.316], [8.929, 4.322, 23.13], [7.182, 0.217, 22.709], [7.179, 1.471, 21.128], [7.174, 4.738, 17.915], [0.181, 0.216, 22.71], [5.435, 9.57, 23.131], [1.931, 4.319, 23.133], [9.151, 4.13, 17.79], [1.949, 2.632, 19.354], [7.183, 9.25, 21.312], [5.457, 7.926, 19.437], [7.091, 6.46, 19.036], [8.935, 2.667, 19.441], [5.426, 1.514, 23.082], [6.677, 6.549, 14.255], [1.929, 6.762, 23.071], [8.725, 9.202, 17.583], [5.43, 6.764, 23.073], [3.679, 5.469, 22.701], [6.91, 5.734, 15.949], [3.677, 3.996, 21.313], [8.929, 9.568, 23.134], [8.932, 1.512, 23.082], [0.004, 6.801, 19.002], [8.523, 10.356, 15.98], [5.309, 8.789, 17.327], [1.928, 1.509, 23.084], [7.379, 1.283, 19.028], [5.428, 4.324, 23.127], [3.544, 1.339, 19.048], [5.394, 5.254, 19.489], [8.762, 4.858, 15.91], [1.928, 2.879, 21.608], [0.18, 6.721, 21.118], [3.681, 6.722, 21.118], [1.933, 9.567, 23.129], [3.382, 7.896, 17.298], [8.933, 6.762, 23.075], [7.077, 2.28, 17.36], [9.162, 0.186, 18.904], [0.18, 1.469, 21.126], [0.422, 5.319, 17.674], [5.538, 6.675, 17.316], [8.929, 2.881, 21.607], [3.89, 6.539, 18.899], [3.678, 1.47, 21.126], [5.433, 8.133, 21.599], [7.824, 7.444, 17.108], [3.683, 0.216, 22.709], [3.685, 9.249, 21.315], [5.623, 4.165, 15.845], [2.031, 9.249, 18.023], [0.181, 3.996, 21.316], [3.878, 7.787, 13.839], [10.506, 6.394, 15.26], [6.546, 1.176, 15.425], [3.988, 10.162, 18.086], [0.156, 8.332, 17.571], [0.142, 0.815, 15.041], [-0.07, 2.628, 17.312], [7.815, 8.606, 14.036], [6.304, 2.169, 13.115], [2.001, 3.549, 16.681], [5.261, 4.551, 13.209], [8.819, 7.983, 19.463], [3.476, 0.766, 12.72], [1.874, 0.009, 19.578]]}, "run_times": ["melt and quench of 2 cells with the learned potential PET-MAD, 64 runs (158 atoms): 2,806 to 4,915 s each on 4 vCPUs (AMD EPYC, Intel Xeon).", "r²SCAN relaxation, 125 runs (158 atoms): 82 to 870 s each on 16 vCPUs (AMD EPYC, Intel Xeon).", "HSE06 single point, 4 runs (158 atoms): 416 to 994 s each on 16 vCPUs (AMD EPYC, Intel Xeon)."]}